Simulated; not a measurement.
{"formula": "Sr2AgUS5", "space_group": "Cmc2_1", "property": "magnetic ground state among collinear orders", "method": {"name": "r²SCAN+rVV10", "program": "dft", "known_error": "On compounds of Ce, Yb and the actinides in our tests, it told rightly whether a magnet has a net moment or is an antiferromagnet in 29 of 41, and gave moments to 30 of 43 that have no magnetic order. Its competing phases and elements may have used any of our builds. Put on one zero, their energies agreed within 0.13 meV per atom in nine of ten, but about one magnetic run in fifty ended in another state."}, "notes": ["The moments are spins alone, and a site's is that within a sphere whose radius is about 0.4 of its atom's shortest bond.", "A label such as S2 counts that element's sites, in the structure's order.", "The values with spin–orbit coupling rest on a further run, with no atom moved and the spins started along c. All the others leave it out. A small change in an actinide's spin doesn't show that the coupling matters little.", "A partly filled 5f shell has several states in r²SCAN, and a calculation can end in one that is up to 0.1 eV per atom above the lowest, with another gap and another ranking of the magnetic orders.", "The moments on uranium are the spins alone, without the orbital moment, which opposes the spin and is usually as large or larger. The real moments on uranium, and their order, may be quite different, or they may vanish.", "r²SCAN puts the filled 5f levels of uranium too high and the empty ones too low, so the real gap may be much wider than r²SCAN's.", "With spin–orbit coupling a gap in r²SCAN+rVV10 is usually too narrow, so it needn't be nearer the real one than the gap without."], "caution": "Some of these results are doubtful; see the notes after them.", "values": {"magnetic_order": "antiferromagnetic", "kind_of_order_is_decided_in_this_method": true, "net_moment_μB_per_formula_unit": 0.0, "site_moments_μB": {"U": [1.2, -1.2], "S2": [0.06, -0.06], "S5": [0.07, -0.07]}, "with_spin_orbit": {"sizes_of_spin_moments_μB": {"U": 1.08}}, "without_it_on_the_same_k_points": {"sizes_of_spin_moments_μB": {"U": 1.2}}, "list_of_orders": [{"order": "the ground state's order (spins opposed in all of the U–U pairs at 4.08 Å, half at 6.69 Å and half at 8.81 Å)", "energy_meV_per_magnetic_atom": -6.3}, {"order": "spins opposed in none of the U–U pairs at 4.08 Å, all at 6.69 Å and all at 8.81 Å", "energy_meV_per_magnetic_atom": -1.5}, {"order": "spins opposed in none of the U–U pairs at 4.08 Å, all at 6.69 Å and none at 8.81 Å", "energy_meV_per_magnetic_atom": -1.4}, {"order": "spins opposed in none of the U–U pairs at 4.08 Å, none at 6.69 Å and all at 8.81 Å", "energy_meV_per_magnetic_atom": -0.3}, {"order": "parallel spins", "energy_meV_per_magnetic_atom": 0}]}, "structure": {"cell": {"a": 4.081, "b": 17.143, "c": 12.458}, "sites": [["Ag", "4a", 0, 0.0571, 0], ["Sr", "4a", 0, 0.381, 0.1314], ["Sr", "4a", 0, 0.4017, 0.7665], ["U", "4a", 0, 0.2897, 0.4261], ["S", "4a", 0, 0.0033, 0.6778], ["S", "4a", 0, 0.1395, 0.4426], ["S", "4a", 0, 0.205, 0.0666], ["S", "4a", 0, 0.2207, 0.7847], ["S", "4a", 0, 0.4337, 0.3849]], "relaxed_in": "r²SCAN+rVV10", "starting_structure": "a calculated one from the Alexandria database"}, "ground_state": {"method": "r²SCAN+rVV10", "program": "dft", "energy_above_hull_meV_per_atom": 13}, "notes_on_the_results": {"notes": ["By their coarse meshes of k-points, the list's energies can be several meV off.", "Spins are opposed in all of the U–U pairs at 4.08 Å. The spins form (110) layers 1.7 to 2.3 Å apart, two up and two down.", "This is the lowest state found from eight collinear starts. The list's distances and energies, per U, are from rougher runs with fewer k-points, on the structure relaxed from parallel spins. With the full k-points, and relaxed only where that promised a gain, this state lies 5.4 meV per U below parallel spins. Relaxing this order promised next to no gain, so its structure is the one to which the parallel start relaxed. The list leaves out further states, from −0.1 up.", "The ground state's band edges weren't searched for again with spin–orbit coupling, so its gap with that may be too wide."]}}